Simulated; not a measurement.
{"formula": "NaBa2AcTe4", "space_group": "P2/m", "property": "relaxed structure and formation energy", "method": {"name": "r²SCAN+rVV10", "program": "dft", "known_error": "On compounds with a large volume per atom in our tests, it missed measured formation enthalpies by 0.06 eV per atom and volumes by 1.7% on average."}, "notes": ["A learned potential took the relaxation's first steps, and DFT finished it. No distortion of lower symmetry was looked for, except any that an order of spins or orbitals brings, so the crystal may be unstable against one.", "The values with spin–orbit coupling rest on a further run, with no atom moved. All the others leave it out.", "The hull is built from a list of measured and predicted phases of these elements, in the same method. Most of those were relaxed by a learned potential and then loosely by DFT, which in a few left the potential's cell as it was.", "A label such as Ba1 counts that element's sites, in the structure's order.", "The formation energy is relative to bcc Na, bcc Ba, fcc Ac and trigonal Te.", "Our list of phases has no other structure of this formula, so none was compared.", "Actinium has no stable isotope, so this crystal is radioactive.", "The gap in r²SCAN+rVV10 is typically 20 to 30% too narrow, by our tests.", "With spin–orbit coupling a gap in r²SCAN+rVV10 is usually too narrow, so it needn't be nearer the real one than the gap without."], "values": {"formation_energy_eV_per_atom": -1.854, "energy_above_hull_meV_per_atom": 29, "cohesive_energy_eV_per_atom": 4.28, "band_gap_eV": 1.42, "gap_is_direct": true, "least_direct_gap_eV": 1.42, "density_g_per_cm3": 5.4, "volume_Å3_per_atom": 39.79, "magnetic_order": "none", "formation_energy_with_spin_orbit_eV_per_atom": -1.847, "band_gap_with_spin_orbit_eV": 1.18, "least_direct_gap_with_spin_orbit_eV": 1.18, "dimensions_of_bonding": 3, "is_polar": false, "nearest_neighbours_Å": {"Ac–Te": 3.31, "Na–Te": 3.31, "Ba–Te": 3.47}, "neighbours": {"Na": "6 Te (2 at 3.31 and 4 at 3.38 Å) [NaTe₆ octahedron]", "Ba1": "6 Te (2 at 3.48 and 4 at 3.50 Å) [BaTe₆ octahedron]", "Ba2": "6 Te (2 at 3.47 and 4 at 3.48 Å) [BaTe₆ octahedron]", "Ac": "6 Te (2 at 3.31 and 4 at 3.36 Å) [AcTe₆ octahedron]", "Te1": "1 Na at 3.31 Å, 2 Ac at 3.36 Å and 3 Ba (1 at 3.47 and 2 at 3.50 Å)", "Te2": "1 Ac at 3.31 Å, 2 Na at 3.38 Å and 3 Ba at 3.48 Å"}, "lowest_mixture_of_other_formulas": [{"formula": "BaTe", "space_group": "Fm-3m", "share_of_atoms": 0.5, "formation_energy_eV_per_atom": -2.114, "structure_is_from": "the Materials Project"}, {"formula": "NaAcTe2", "space_group": "R-3m", "share_of_atoms": 0.5, "formation_energy_eV_per_atom": -1.651, "structure_is_by_analogy": true}], "energy_above_that_mixture_meV_per_atom": 29}, "structure": {"cell": {"a": 8.303, "b": 4.856, "c": 8.353, "beta": 109.06}, "sites": [["Na", "1a", 0, 0, 0], ["Ba", "1f", 0, 0.5, 0.5], ["Ba", "1g", 0.5, 0, 0.5], ["Ac", "1e", 0.5, 0.5, 0], ["Te", "2m", 0.2544, 0, 0.7658], ["Te", "2n", 0.2491, 0.5, 0.2369]], "relaxed_in": "r²SCAN+rVV10", "before_relaxation": {"source": "a calculated one from the Alexandria database", "space_group": "P2/m", "cell": {"a": 8.397, "b": 4.897, "c": 8.417, "beta": 108.98}, "sites": [["Na", "1a", 0, 0, 0], ["Ba", "1f", 0, 0.5, 0.5], ["Ba", "1g", 0.5, 0, 0.5], ["Ac", "1e", 0.5, 0.5, 0], ["Te", "2m", 0.2565, 0, 0.7672], ["Te", "2n", 0.251, 0.5, 0.2367]]}}, "notes_on_the_results": {"notes": ["Through its 6 Te, Na shares edges with 2 Na, 6 Ba and 4 Ac, and corners with 6 Ba. Through its 6 Te, Ba1 shares edges with 4 Na, 6 Ba and 2 Ac, and corners with 6 Ac. Through its 6 Te, Ba2 shares edges with 2 Na, 6 Ba and 4 Ac, and corners with 6 Na. Through its 6 Te, Ac shares edges with 4 Na, 6 Ba and 2 Ac, and corners with 6 Ba.", "No moments survive from a start with parallel spins.", "The band gap is direct, at Γ."]}, "run_times": {"relaxation_and_ground_state": ["The learned potential PET-MAD, first guess at the structure, which DFT may not use (8 atoms): 9 s on 4 vCPUs (AMD EPYC).", "r²SCAN+rVV10 single point, 2 runs (8 atoms): 38 s (16 k-points) and 63 s (32 k-points, spin-polarised) on 4 vCPUs (Intel Xeon).", "r²SCAN+rVV10 relaxation (8 atoms, 32 k-points, 6 steps): 3.0 min on 4 vCPUs (Intel Xeon).", "r²SCAN+rVV10 relaxation (8 atoms, 120 k-points, 3 steps): 23 s on 16 vCPUs (AMD EPYC).", "r²SCAN+rVV10 single point with band energies (8 atoms, 32 k-points, bands at 88 k-points): 16 s on 16 vCPUs (Intel Xeon).", "r²SCAN+rVV10 single point with band energies (8 atoms, 32 k-points, bands at 28 k-points): 27 s on 4 vCPUs (Intel Xeon).", "r²SCAN+rVV10+SOC single point with band energies, 2 runs (8 atoms, 16 k-points): 50 s (bands at 12 k-points) and 5.0 min (with a search for the band edges over many further k-points) on 16 vCPUs (Intel Xeon).", "Together these used 2.1 vCPU-hours."]}}